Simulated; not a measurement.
{"property": "formation energy and charge levels of a defect in a 2D semiconductor or insulator", "host": "monolayer WSe₂ (2H)", "formula": "WSe2", "defect": "W on a site of Se", "symbol": "W_Se", "series": ["Atoms on a site of Se, in monolayer WSe₂, with what is put in changing", "Monolayers with W on the site of an anion, with the host changing", "W_Se in monolayer WSe₂, with the biaxial strain changing"], "method": "Plane-wave PAW DFT in our DFT code, on a free-standing monolayer that repeats only in its plane, with no symmetry and no vibrations. r²SCAN+rVV10 made 87 rough relaxations in a cell of 48 sites at one k-point, from different sites, remade bonds, random moves and net spins, and from the lowest neutral shapes among 120 relaxations in the learned potential PET-MAD and in another. r²SCAN+rVV10 relaxed the lowest few at each charge in the main cell of 108 sites at Γ, and HSE06, which has no dispersion here, relaxed the lowest few of those, and each charge's shape at the next. r²SCAN+rVV10 also tried HSE06's lowest. rev-vdW-DF2 relaxed only r²SCAN+rVV10's lowest, or failing that HSE06's. Each of these three functionals has its own lattice, which is held. Forces were brought under 0.025 eV/Å. The charges from −2 to +2 were tried. The screened hybrid is a single point on HSE06's structure. It is r²SCAN with a share of exact exchange that follows the sheet's calculated screening, from 6% at short range to 100% at long range. Spin–orbit coupling is only in the values that name it, which are single points with any moment along the normal. Each listed charge's lowest state in the main cell was tested by our DFT code's search for lower electronic states. A charged cell is corrected to a lone defect by our own form of the dielectric-slab correction (after Komsa and others, Phys. Rev. X 4, 031044), with r²SCAN+rVV10's static polarisabilities and the far atoms' potentials. The large cell has 243 sites.", "lab_check_and_known_error": "This kind missed its lab check for levels, sites and ionisation energies, and passed it for the type of doping. The levels were measured by tunnelling in Mo and W dichalcogenides on substrates, while these sheets are free, and are themselves uncertain by 0.1 to 0.35 eV. With spin–orbit shifts added, HSE06's one-electron levels missed 21 measured depths by 0.30 eV on average (14% of the gap, against a mark of 10%), mostly by being shallower, and ordered 87% of clearly different pairs rightly. Its charge transition levels missed 12 by 0.29 eV (15%), the screened hybrid's by 0.27 (14%), and both ordered only 55% rightly. HSE06 had the measured type of doping in 24 of 26 cases, and the site, shape or spin in 10 of 14, some of them measured on thicker crystals, and two hosts' ionisation energies missed by 3% on average. Before doubtful measurements were set aside those were 25 of 29, 10 of 15 and, for three hosts, 6%. No formation energy was checked against a measurement. In r²SCAN+rVV10, and mostly in Mo and W dichalcogenides, a cell about twice as large moved formation energies and levels by 0.02 eV on average (under 1% of the mean energy or gap), though a shallow carrier's can move by 0.2. In that functional VASP repeated 49 formation energies to 0.02 eV on average (0.7% of their mean size), and 99 levels to under 0.01 eV (0.3% of the gap). In 59 cases from across this kind, a search with three times the starts found an HSE06 state that was over 0.1 eV lower (4% of a typical gap) at 10 of 195 charges, by up to 0.85 eV, though at none in a Mo or W dichalcogenide.", "definitions": "A defect counts as named while its guests stay near their sites and no other atom leaves its own by most of a bond. Other defects of the same atoms, such as swaps, weren't searched in full. Charge transition levels are thermodynamic, between the lowest shapes and spins found at each charge, and include the weakly screened energy of charging a sheet in vacuum. Of the band gaps, only the screened hybrid's and G₀W₀'s have that energy too, so a level just beyond another method's edge (a negative depth) can be inside a free sheet's gap. The screened hybrid's depths can be a few tenths of an eV too large, as its gap is mostly wider than G₀W₀'s and lacks spin–orbit coupling. A substrate or a dielectric would narrow the gap, and make donors and acceptors shallower. A carrier spreads over the cell if its mean weight on the outer half of the atoms is over 60% of that on all. A charge that is only such a carrier isn't counted, and a method that doesn't hold a charge has no value for its levels. A defect that is positive at mid-gap acts as a donor, and one that is negative as an acceptor, while a neutral one may still be a deep trap. There two charges are given where a level lies within 0.1 eV, and a neutral defect's spread carrier counts as given up. The screening length is 2π times the in-plane polarisability. One-electron levels are Kohn–Sham eigenvalues above that method's valence band, aligned by the far atoms with no charge correction. They're among the ten bands on either side of the last filled one, less those that spread over the cell. Without spin or spin–orbit coupling each holds two electrons. HSE06's solid reservoirs have r²SCAN+rVV10's cells, which are scaled to its own minimum unless they hold layers, chains or molecules. In a limit that is rich in one of the host's elements, the monolayer sets the other's, and no further compound is considered. A method in which the monolayer is unstable against its elements has no such limits. Heights count from the bent sheet, and nearest atoms are in Å from the defect's middle, with z along the normal. Moments are Hirshfeld's. A small v is a vacancy.", "notes": ["In HSE06 the level to the charge -2 lies well inside the conduction band, and isn't listed."], "host_values": {"lattice_constants_Å": {"HSE06": [3.287], "r²SCAN+rVV10": [3.299], "rev-vdW-DF2": [3.304]}, "bonds_in_HSE06_Å": {"W–Se": [2.52]}, "band_gap_eV": {"HSE06": 2.08, "screened hybrid": 2.58, "r²SCAN+rVV10": 1.7, "rev-vdW-DF2": 1.6, "r²SCAN+rVV10 with spin–orbit coupling": 1.41, "G₀W₀ from r²SCAN, on HSE06's structure": 2.35}, "valence_band_from_the_vacuum_eV": {"HSE06": -5.47, "screened hybrid": -5.77, "r²SCAN+rVV10": -5.34, "rev-vdW-DF2": -5.31, "r²SCAN+rVV10 with spin–orbit coupling": -5.09}, "static_screening_length_in_r²SCAN+rVV10_Å": 44.1, "formation_energy_eV_per_formula_unit": {"HSE06": -1.94, "r²SCAN+rVV10": -1.62, "rev-vdW-DF2": -1.48}}, "formation_energy_when_neutral_eV": {"from bcc W and solid Se (P3_121)": {"HSE06": 6.44, "r²SCAN+rVV10": 6.47, "rev-vdW-DF2": 6.18, "r²SCAN+rVV10 in the large cell": 6.47}, "W-rich": {"HSE06": 5.47, "r²SCAN+rVV10": 5.66, "rev-vdW-DF2": 5.44}, "Se-rich": {"HSE06": 8.38, "r²SCAN+rVV10": 8.09, "rev-vdW-DF2": 7.66}}, "charge_with_the_Fermi_level_at_mid_gap": {"HSE06": "0", "screened hybrid": "0", "r²SCAN+rVV10": "0", "rev-vdW-DF2": "0"}, "charges_stable_within_the_gap": {"HSE06": [1, 0, -1], "screened hybrid": [1, 0, -1]}, "charge_transition_levels": [{"transition": "(+2/+1)", "from_the_vacuum_eV": {"HSE06": -5.94, "screened hybrid": -5.95, "r²SCAN+rVV10": -5.87, "rev-vdW-DF2": -5.74, "r²SCAN+rVV10 with spin–orbit coupling": -5.85, "r²SCAN+rVV10 in the large cell": -5.88}, "above_the_valence_band_eV": {"HSE06": -0.46, "screened hybrid": -0.18, "r²SCAN+rVV10": -0.53, "rev-vdW-DF2": -0.43, "r²SCAN+rVV10 with spin–orbit coupling": -0.76, "r²SCAN+rVV10 in the large cell": -0.53}, "below_the_conduction_band_eV": {"HSE06": 2.54, "screened hybrid": 2.76, "r²SCAN+rVV10": 2.23, "rev-vdW-DF2": 2.03, "r²SCAN+rVV10 with spin–orbit coupling": 2.17, "r²SCAN+rVV10 in the large cell": 2.23}}, {"transition": "(+1/0)", "from_the_vacuum_eV": {"HSE06": -4.81, "screened hybrid": -4.8, "r²SCAN+rVV10": -4.81, "rev-vdW-DF2": -4.83, "r²SCAN+rVV10 with spin–orbit coupling": -4.77, "r²SCAN+rVV10 in the large cell": -4.82}, "above_the_valence_band_eV": {"HSE06": 0.67, "screened hybrid": 0.96, "r²SCAN+rVV10": 0.53, "rev-vdW-DF2": 0.48, "r²SCAN+rVV10 with spin–orbit coupling": 0.32, "r²SCAN+rVV10 in the large cell": 0.53}, "below_the_conduction_band_eV": {"HSE06": 1.41, "screened hybrid": 1.61, "r²SCAN+rVV10": 1.17, "rev-vdW-DF2": 1.12, "r²SCAN+rVV10 with spin–orbit coupling": 1.09, "r²SCAN+rVV10 in the large cell": 1.17}}, {"transition": "(0/-1)", "from_the_vacuum_eV": {"HSE06": -3.92, "screened hybrid": -3.97, "r²SCAN+rVV10": -4.07, "rev-vdW-DF2": -4.16, "r²SCAN+rVV10 with spin–orbit coupling": -4.12, "r²SCAN+rVV10 in the large cell": -4.08}, "above_the_valence_band_eV": {"HSE06": 1.55, "screened hybrid": 1.79, "r²SCAN+rVV10": 1.27, "rev-vdW-DF2": 1.15, "r²SCAN+rVV10 with spin–orbit coupling": 0.97, "r²SCAN+rVV10 in the large cell": 1.26}, "below_the_conduction_band_eV": {"HSE06": 0.52, "screened hybrid": 0.78, "r²SCAN+rVV10": 0.43, "rev-vdW-DF2": 0.45, "r²SCAN+rVV10 with spin–orbit coupling": 0.44, "r²SCAN+rVV10 in the large cell": 0.44}}], "agreement_of_the_methods": "HSE06, r²SCAN+rVV10 and rev-vdW-DF2 agree on the sign of the formation energy from the elements, and span 0.29 eV, or 4% of the largest. HSE06, screened hybrid, r²SCAN+rVV10 and rev-vdW-DF2 agree on its charge at mid-gap. From the vacuum, the 4 functionals' (+2/+1) levels span 0.21 eV, or 10% of HSE06's gap. From the vacuum, the 4 functionals' (+1/0) levels span 0.03 eV, or 1% of HSE06's gap. From the vacuum, the 4 functionals' (0/-1) levels span 0.24 eV, or 12% of HSE06's gap.", "states": [{"charge": 2, "method": "HSE06", "net_spin_μB": 0, "structure": "One W lies on a site of Se, with 3 W at 2.49 Å and 6 Se at 3.22 (×3) and 3.24 (×3) Å.", "Bader_charges_e": ["W +0.38"], "one_electron_levels_in_the_gap_eV": {"HSE06": ["1.05 (×2): empty, 74% on W, 26% on Se", "1.12: empty, 70% on W, 30% on Se", "1.85 (×2): empty, 78% on W, 22% on Se"], "r²SCAN+rVV10 with spin–orbit coupling": ["0.39 (×2): empty", "0.48 (×2): empty", "0.59 (×2): empty", "1.23 (×4): empty"]}, "charge_correction_eV": 3.04, "nearest_atoms": ["W 0.00 0.00 1.54", "W 1.58 0.92 -0.15", "W -1.60 0.91 -0.13", "W -0.01 -1.84 -0.14", "Se 3.21 -0.03 1.59", "Se 1.58 2.80 1.59", "Se 1.62 -2.78 1.59", "Se -1.65 -2.78 1.59", "Se -1.61 2.80 1.60", "Se -3.24 -0.03 1.60", "Se -0.02 0.00 -1.92"]}, {"charge": 1, "method": "HSE06", "net_spin_μB": 1, "structure": "One W lies 0.08 Å outwards and 0.49 Å sideways from a site of Se, with 4 W at 2.52 (×2), 2.81 and 3.75 Å and 4 Se at 2.76 (×2) and 3.23 (×2) Å.", "largest_moments_μB": ["W 0.89", "W 0.09", "W -0.05", "W -0.05"], "Bader_charges_e": ["W +0.44"], "one_electron_levels_in_the_gap_eV": {"HSE06": ["0.09: up, filled, 79% on W, 21% on Se", "1.38: up, empty, 72% on W, 28% on Se", "1.54: up, empty, 72% on W, 28% on Se", "1.94: up, empty, 75% on W, 25% on Se", "1.60: down, empty, 70% on W, 30% on Se", "1.78: down, empty, 69% on W, 31% on Se", "2.07: down, empty, 68% on W, 32% on Se"], "r²SCAN+rVV10 with spin–orbit coupling": ["0.08: filled", "0.76: empty", "0.85: empty", "0.91: empty", "1.08: empty", "1.27: empty", "1.31: empty"]}, "charge_correction_eV": 0.78, "nearest_atoms": ["W 0.00 0.00 1.64", "W 0.00 -2.24 -0.06", "W 1.62 0.46 -0.23", "W -1.62 0.46 -0.23", "Se 1.56 2.28 1.60", "Se -1.56 2.28 1.60", "Se 3.18 -0.50 1.55", "Se -3.19 -0.50 1.55", "Se -1.60 -3.25 1.61", "Se 1.60 -3.25 1.61", "Se 0.00 -0.48 -1.91", "W 0.00 3.32 -0.10"], "next_states_found": [{"higher_by_eV": {"HSE06": 0.13}, "net_spin_μB": 1, "structure": "One W lies 0.10 Å inwards from a site of Se, with 3 W at 2.51 Å and 7 Se at 3.24 (×2), 3.25 (×2), 3.27 (×2) and 3.29 Å."}]}, {"charge": 0, "method": "HSE06", "net_spin_μB": 2, "structure": "One W lies 0.14 Å outwards and 0.17 Å sideways from a site of Se, with 3 W at 2.58 (×2) and 2.71 Å and 6 Se at 3.08 (×2), 3.15, 3.18 and 3.37 (×2) Å.", "largest_moments_μB": ["W 1.70", "W -0.12", "W 0.12", "W -0.12", "W 0.12", "W -0.10", "W 0.07"], "Bader_charges_e": ["W +0.36"], "one_electron_levels_in_the_gap_eV": {"HSE06": ["0.48: up, filled, 79% on W, 21% on Se", "0.54: up, filled, 78% on W, 22% on Se", "1.73: up, empty, 73% on W, 27% on Se"], "r²SCAN+rVV10 with spin–orbit coupling": ["0.39: filled", "0.56: filled", "1.01: empty", "1.33: empty"]}, "nearest_atoms": ["W 0.00 0.00 1.71", "W -0.01 -2.01 -0.11", "W 1.58 0.77 -0.16", "W -1.60 0.77 -0.16", "Se 1.57 2.63 1.58", "Se -1.59 2.64 1.58", "Se 3.14 -0.20 1.60", "Se -3.17 -0.19 1.60", "Se -1.61 -2.96 1.60", "Se 1.59 -2.96 1.59", "Se -0.01 -0.18 -1.86"], "next_states_found": [{"higher_by_eV": {"HSE06": 0.09}, "net_spin_μB": 2, "structure": "One W lies 0.16 Å inwards and 0.59 Å sideways from a site of Se, with 4 W at 2.48 (×2), 2.77 and 3.48 Å and 3 Se at 2.74 (×2) and 3.23 Å."}, {"higher_by_eV": {"HSE06": 0.16}, "net_spin_μB": 0, "structure": "One W lies 0.22 Å inwards and 0.70 Å sideways from a site of Se, with 4 W at 2.45 (×2), 2.77 and 3.39 Å and 3 Se at 2.64, 2.67 and 3.19 Å."}]}, {"charge": -1, "method": "HSE06", "net_spin_μB": 1, "structure": "One W lies 0.36 Å inwards and 0.71 Å sideways from a site of Se, with 4 W at 2.43 (×2), 2.77 and 3.31 Å and 3 Se at 2.69 (×2) and 2.97 Å.", "largest_moments_μB": ["W 0.87", "W -0.08", "W -0.08", "Se 0.06", "Se 0.06", "Se 0.05"], "Bader_charges_e": ["W +0.33"], "one_electron_levels_in_the_gap_eV": {"HSE06": ["0.68 (×2): up, filled, 70% on W, 30% on Se", "1.85: up, empty, 80% on W, 20% on Se", "0.10: down, filled, 68% on W, 32% on Se", "0.71: down, filled, 71% on W, 29% on Se"], "r²SCAN+rVV10 with spin–orbit coupling": ["0.45: filled", "0.49: filled", "0.52: filled", "1.20: empty"]}, "charge_correction_eV": 0.74, "nearest_atoms": ["W 0.00 0.00 1.26", "W -2.14 1.23 0.01", "W -0.80 -1.80 -0.16", "W 1.16 1.59 -0.16", "Se 2.62 0.41 1.68", "Se 0.95 -2.48 1.69", "Se -0.51 0.30 -1.65", "Se -2.12 3.14 1.64", "Se -3.78 0.27 1.64", "W 2.66 -1.54 0.05", "Se -2.33 -2.59 1.62", "Se 1.08 3.32 1.62"], "next_states_found": [{"higher_by_eV": {"HSE06": 0.15}, "net_spin_μB": 3, "structure": "One W lies 0.13 Å outwards from a site of Se, with 3 W at 2.63 Å and 6 Se at 3.22 Å."}]}], "lowest_neutral_shapes_of_the_search": [{"method": "r²SCAN+rVV10, roughly, in the small cell", "above_the_lowest_eV": 0.0, "net_spin_μB": 2, "structure": "One W lies 0.09 Å outwards and 0.19 Å sideways from a site of Se, with 3 W at 2.51, 2.57 and 2.68 Å and 5 Se at 3.04, 3.12, 3.16, 3.26 and 3.38 Å."}, {"method": "r²SCAN+rVV10, roughly, in the small cell", "above_the_lowest_eV": 0.01, "net_spin_μB": 2, "structure": "One W lies 0.16 Å inwards and 0.55 Å sideways from a site of Se, with 4 W at 2.48 (×2), 2.73 and 3.55 Å and 5 Se at 2.79 (×2), 3.23 and 3.38 (×2) Å."}, {"method": "r²SCAN+rVV10, roughly, in the small cell", "above_the_lowest_eV": 0.35, "net_spin_μB": 0, "structure": "One W lies 0.13 Å inwards and 1.06 Å sideways from a site of Se, with 4 W at 2.33, 2.59, 3.17 and 3.20 Å and 3 Se at 2.56, 2.67 and 2.74 Å. Of the host's atoms, these have drawn apart: Se–W from 2.53 to 3.42 Å."}], "run_times": ["r²SCAN+rVV10 single point in our DFT code (48 atoms): 18 s on 4 vCPUs (AMD EPYC).", "r²SCAN+rVV10 rough relaxations of the search, up to eight in turn, in our DFT code, 19 runs (48 atoms): 66 to 1,927 s each on 4 vCPUs (AMD EPYC, Intel Xeon).", "relaxations with a learned potential, and not DFT (48 atoms): 16 s on one shared H100.", "relaxations with the learned potential PET-MAD, and not DFT (48 atoms): 102 s on 16 vCPUs (AMD EPYC).", "r²SCAN+rVV10 single point in our DFT code, 7 runs (108 atoms): 34 to 97 s each on 16 vCPUs (AMD EPYC).", "r²SCAN+rVV10 relaxation in our DFT code, 13 runs (108 atoms): 52 to 194 s each on 16 vCPUs (AMD EPYC).", "HSE06 single point in our DFT code (108 atoms): 14 s on one H200.", "HSE06 relaxation in our DFT code, 10 runs (108 atoms): 116 to 2,260 s each on 16 vCPUs (AMD EPYC).", "HSE06 relaxation in our DFT code, 7 runs (108 atoms): 17 to 30 s each on one H200.", "HSE06 search for a lower electronic state in our DFT code, 5 runs (108 atoms): 42 to 55 s each on one H200.", "r²SCAN+rVV10 search for a lower electronic state in our DFT code, 9 runs (108 atoms): 202 to 1,239 s each on 16 vCPUs (AMD EPYC, Intel Xeon).", "screened hybrid single point in our DFT code (108 atoms): 24 s on one H100.", "screened hybrid single point with a search for a lower electronic state in our DFT code, 5 runs (108 atoms): 38 to 151 s each on one H200.", "rev-vdW-DF2 single point in our DFT code (108 atoms): 27 s on 16 vCPUs (AMD EPYC).", "rev-vdW-DF2 relaxation with a search for a lower electronic state in our DFT code, 5 runs (108 atoms): 62 to 197 s each on 16 vCPUs (AMD EPYC).", "r²SCAN+rVV10 spin–orbit single point in our DFT code (108 atoms): 14 s on one H100.", "r²SCAN+rVV10 spin–orbit single point with a search for a lower electronic state in our DFT code, 4 runs (108 atoms): 18 to 67 s each on one H200.", "r²SCAN+rVV10 single point in our DFT code (243 atoms): 13 s on one H200.", "r²SCAN+rVV10 relaxation in our DFT code, 4 runs (243 atoms): 25 to 41 s each on one H200.", "r²SCAN+rVV10 spin–orbit single point with a search for a lower electronic state in our DFT code (108 atoms): 45 s on one H100.", "HSE06 search for a lower electronic state in our DFT code (108 atoms): 1,587 s on 32 vCPUs (Intel Xeon).", "HSE06 search for a lower electronic state in our DFT code (108 atoms): 65 s on one H100.", "r²SCAN+rVV10 relaxation in our DFT code (243 atoms): 33 s on one H100."]}